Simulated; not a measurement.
{"formula": "In3I2Cl", "space_group": "I4/mmm", "property": "band gap", "method": {"name": "HSE06, without phonons or spin–orbit coupling, but for the values that name the coupling", "program": "dft", "known_error": "In our tests on 31 oxides and halides of Zn, Cd, Ga, In, Ge, Sn or Sb, HSE06's gap was nearly always narrower than the measured one, by 0.55 eV on average."}, "notes": ["The change that spin–orbit coupling makes to the gap is from HSE06 made self-consistent with it.", "Coordinates of k are in the reciprocal axes of the conventional cell."], "structure": {"cell": {"a": 4.755, "c": 20.009}, "sites": [["In", "2a", 0, 0, 0], ["In", "4e", 0, 0, 0.3445], ["I", "4e", 0, 0, 0.1726], ["Cl", "2b", 0, 0, 0.5]], "relaxed_in": "r²SCAN+rVV10", "starting_structure": "a calculated one from the Alexandria database"}, "values": {"band_gap_eV": 1.37, "gap_type": "direct", "valence_top_at": "zone-boundary point k = (0.5, 0, 0.5)", "conduction_bottom_at": "zone-boundary point k = (0.5, 0, 0.5)", "least_direct_gap_eV": 1.37, "band_gap_with_spin_orbit_eV": 1.32, "least_direct_gap_with_spin_orbit_eV": 1.32}, "ground_state": {"method": "r²SCAN+rVV10", "program": "dft", "energy_above_hull_meV_per_atom": 97, "band_gap_eV": 0.99, "band_gap_with_spin_orbit_eV": 0.95, "magnetic_order": "none"}, "run_times": {"this_property": ["HSE06 single point with band energies, 2 runs (6 atoms, bands at 1 k-point): 7 s (25 k-points) and 16 s (64 k-points) on 16 vCPUs (Intel Xeon).", "HSE06+SOC single point with band energies (6 atoms, 25 k-points, bands at 1 k-point): 41 s on 16 vCPUs (Intel Xeon).", "Together these used 17 vCPU-minutes."]}}